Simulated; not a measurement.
{"formula": "Ca2Fe22O33", "space_group": "P1", "property": "effective masses", "method": {"name": "r²SCAN+U without spin–orbit coupling or phonons, as the bare bands' conductivity masses, averaged over each edge's carriers at 300 K", "program": "The DFT code and BoltzTraP2 26.3.1"}, "notes": ["A carrier's mass is the harmonic mean over directions.", "The distance to the next band is the least at one k-point, among the states within 0.1 eV of the edge.", "A density-of-states mass is that of one band with both spins which would hold as many carriers.", "The moments are held in their order, which a real crystal may have lost at 300 K. Another order, even of nearly the same energy, can halve or double a heavy mass.", "Values are capped at 50 mₑ. A heavier mass is only rough, and the interpolation's noise can make it far too light.", "These masses can depend strongly on the U, and with the same U two codes differed by a quarter in one of our tests. Real carriers in such a crystal may hop as small polarons, which are left out.", "Coordinates of k are in the reciprocal axes of the conventional cell.", "The remaining notes are on the crystal's structure and ground state.", "In our tests on oxides, the gap in r²SCAN with a U missed measured ones by 0.5 eV on average, and was about as often too wide as too narrow.", "r²SCAN+U can choose the wrong magnetic order, or give one to a crystal that really has none.", "With a U, an order of the d orbitals can distort a crystal far more than it really does."], "caution": "Some of these results are doubtful; see the notes after them.", "values": {"electron_mass_mₑ": 3.1, "electron_masses_by_direction_mₑ": {"along a": 1.2, "at 5° from the normal to the ac plane": 8.9, "normal to the ab plane": "over 50"}, "electron_density_of_states_mass_mₑ": 2.1, "effective_density_of_conduction_states_at_300_K_per_cm3": 7.7e+19, "conduction_bottom_at": "Γ", "distance_to_the_next_conduction_band_of_its_spin_eV": 0.05, "distance_to_the_conduction_bottom_of_the_other_spin_eV": 0.52, "hole_mass_mₑ": 13, "hole_masses_by_direction_mₑ": {"at 4° from [1−10]": 4.7, "at 4° from [110]": "over 50", "normal to the ab plane": "over 50"}, "hole_density_of_states_mass_mₑ": 6.6, "effective_density_of_valence_states_at_300_K_per_cm3": 4.3e+20, "valence_top_at": "zone-boundary point k = (0, 0.5, 0)", "distance_to_the_next_valence_band_of_its_spin_eV": 0.01, "distance_to_the_valence_top_of_the_other_spin_eV": 0.34}, "structure": {"cell": {"a": 5.932, "b": 5.941, "c": 20.951, "alpha": 82.11, "beta": 82.01, "gamma": 60.18}, "sites": [["Ca", "1a", 0, 0, 0], ["Ca", "1a", 0.0928, 0.0908, 0.7069], ["Fe", "1a", 0.0464, 0.045, 0.3534], ["Fe", "1a", 0.0462, 0.5451, 0.3534], ["Fe", "1a", 0.0471, 0.3648, 0.8533], ["Fe", "1a", 0.1363, 0.6126, 0.591], ["Fe", "1a", 0.1624, 0.155, 0.5034], ["Fe", "1a", 0.2534, 0.2545, 0.2353], ["Fe", "1a", 0.342, 0.3434, 0.9673], ["Fe", "1a", 0.3865, 0.7022, 0.8534], ["Fe", "1a", 0.4226, 0.4248, 0.7117], ["Fe", "1a", 0.4493, 0.474, 0.117], ["Fe", "1a", 0.4751, 0.9578, 0.1156], ["Fe", "1a", 0.5148, 0.5186, 0.44], ["Fe", "1a", 0.5463, 0.0453, 0.3534], ["Fe", "1a", 0.5779, 0.5716, 0.2668], ["Fe", "1a", 0.6209, 0.6383, 0.59], ["Fe", "1a", 0.6416, 0.1319, 0.591], ["Fe", "1a", 0.6699, 0.6643, 0.9951], ["Fe", "1a", 0.7089, 0.0416, 0.8536], ["Fe", "1a", 0.7515, 0.7466, 0.7395], ["Fe", "1a", 0.8394, 0.8353, 0.4716], ["Fe", "1a", 0.9301, 0.9352, 0.2035], ["Fe", "1a", 0.9567, 0.4532, 0.1158], ["O", "1a", 0.0054, 0.407, 0.9521], ["O", "1a", 0.0472, 0.0232, 0.8529], ["O", "1a", 0.0868, 0.4587, 0.7546], ["O", "1a", 0.1098, 0.6006, 0.1727], ["O", "1a", 0.1185, 0.1164, 0.174], ["O", "1a", 0.1844, 0.7017, 0.408], ["O", "1a", 0.1993, 0.1789, 0.4105], ["O", "1a", 0.2834, 0.7446, 0.6435], ["O", "1a", 0.311, 0.312, 0.0636], ["O", "1a", 0.3122, 0.2786, 0.6435], ["O", "1a", 0.3446, 0.8094, 0.0634], ["O", "1a", 0.3935, 0.3715, 0.8621], ["O", "1a", 0.3939, 0.9064, 0.2992], ["O", "1a", 0.4025, 0.6401, 0.9503], ["O", "1a", 0.4032, 0.3804, 0.2953], ["O", "1a", 0.4559, 0.685, 0.7566], ["O", "1a", 0.4848, 0.4805, 0.532], ["O", "1a", 0.4948, 0.9774, 0.5349], ["O", "1a", 0.5976, 0.1184, 0.1719], ["O", "1a", 0.6079, 0.6099, 0.1748], ["O", "1a", 0.6355, 0.0072, 0.9506], ["O", "1a", 0.689, 0.7101, 0.4115], ["O", "1a", 0.6914, 0.0838, 0.7564], ["O", "1a", 0.6989, 0.1838, 0.4077], ["O", "1a", 0.7025, 0.7267, 0.8451], ["O", "1a", 0.7475, 0.3093, 0.6437], ["O", "1a", 0.7796, 0.3452, 0.0636], ["O", "1a", 0.7815, 0.7786, 0.6433], ["O", "1a", 0.8102, 0.7813, 0.0628], ["O", "1a", 0.8932, 0.9115, 0.2963], ["O", "1a", 0.9082, 0.3882, 0.2988], ["O", "1a", 0.9765, 0.4898, 0.5342], ["O", "1a", 0.9791, 0.9687, 0.5328]], "relaxed_in": "r²SCAN+U (U = 2.5 eV on Fe)", "starting_structure": "a measured one from the Crystallography Open Database"}, "ground_state": {"method": "r²SCAN+U", "program": "dft", "energy_above_hull_meV_per_atom": 18, "magnetic_order": "ferrimagnetic"}, "notes_on_the_results": {"notes": ["Electrons, whose edge lies at Γ: 1.16 mₑ along a, 8.89 at 5° from the normal to the ac plane and 1300 normal to the ab plane, with a harmonic mean of 3.09. Their density-of-states mass, that of one band with both spins which would hold as many carriers as all their valleys do, is 2.11 mₑ. At the edge's own wavevector, the next band of its spin lies 0.10 eV higher. Among the states within 0.1 eV of the edge, that vertical distance falls to about 0.05 eV. The other spin's edge lies about 0.52 eV higher.", "Holes, whose edge lies at the zone-boundary point k = (0, 0.5, 0): 4.66 mₑ at 4° from [1−10], 76 at 4° from [110] and 4200 normal to the ab plane, with a harmonic mean of 13.2. Their density-of-states mass, that of one band with both spins which would hold as many carriers as all their valleys do, is 6.60 mₑ. At the edge's own wavevector, the next band of its spin lies 0.07 eV lower. Among the states within 0.1 eV of the edge, that vertical distance falls to about 0.01 eV. The other spin's edge lies about 0.34 eV lower.", "The remaining notes are on the crystal's structure and ground state.", "An atom of Fe has a shortest bond of 2.04 Å, against 2.18 in the starting structure.", "The crystal's relaxation began in space group R32 with 57 atoms in the primitive cell, and didn't keep that symmetry."], "on_the_method": {"known_error": "We have no test on magnets or on bands as narrow as its electrons' and holes', whose masses depend strongly on the functional and the U, and whose real carriers often hop as small polarons."}}, "run_times": {"this_property": ["r²SCAN+U single point with band energies, 9 runs (57 atoms, 70 k-points, spin-polarised): from 4.3 min (bands at 43 k-points) to 10 min (bands at 160 k-points) on 16 vCPUs (AMD EPYC), summing to 76 min.", "BoltzTraP2, band interpolation and Boltzmann transport (57 atoms, 13 bands, 529 irreducible k-points): 8 s on 4 vCPUs (AMD EPYC).", "Together these used 20 vCPU-hours."]}}